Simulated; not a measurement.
{"formula": "LaZnSbO", "space_group": "P4/nmm", "property": "point defect", "of": {"defect": "Fe on Zn's site"}, "method": {"name": "r²SCAN supercell at one k-point, searched from several starting structures in PBEsol, relaxed in VASP, given its energies by single points in our DFT code, corrected for its size, and set against HSE06's band edges", "program": "VASP 6.6.1 for the supercells' structures, with our DFT code for their energies, our DFT code for the band edges and the permittivity, and pydefect 0.10.1 for the correction", "known_error": "Twenty-nine levels of Ti to Cu, nearly all in tetrahedral semiconductors, were 0.2 eV from measured ones on average, but both in gaps of over 3.5 eV were 0.8 too high; formation energies were 0.5 eV off for Schottky and Frenkel pairs, nearly all in halides, and a like calculation of neutral oxygen vacancies was 0.8 eV off. All those tests but the oxygen vacancies' had VASP's energies for the supercells, and not our DFT code's. The cells weren't relaxed again in our DFT code, which would usually change the energies only slightly."}, "notes": ["Charges from +2 to −4 were calculated, in a supercell of 48 atoms whose images lie 9.5 Å apart. There, at one mean-value k-point, away from Γ, VASP relaxed 38 defect structures with PBEsol, and then, with r²SCAN, the best at each charge that the defect held. A relaxation stops, often at its first step in the second functional, once it is predicted to gain under 4 meV more in the first or 8 meV in the second, and that gain is counted. One that runs out of steps may have up to 50 meV left. The size correction (after Kumagai and Oba) uses a static permittivity of 24 to 26 by axis, from our DFT code's perturbation theory with r²SCAN. That functional gives this crystal a direct gap of only 0.20 eV, so the permittivity is a rough one, from a coarse k-mesh that avoids the points of high symmetry.", "O₂ is taken as no richer than at 1000 K and 1 bar, and all else is at 0 K.", "The remaining notes are on the crystal's structure and ground state.", "With spin–orbit coupling a gap in r²SCAN is usually too narrow, so it needn't be nearer the real one than the gap without."], "caution": "Some of these results are doubtful; see the notes after them.", "values": {"host_band_gap_eV": 0.58, "stable_charges": [1, 0, -1], "transition_levels": [{"charges": "+1/0", "above_valence_band_eV": 0.06, "below_conduction_band_eV": 0.52}, {"charges": "0/-1", "above_valence_band_eV": 0.5, "below_conduction_band_eV": 0.08}], "formation_energy_with_fermi_level_at_valence_band_top_eV": {"+1": 0.44, "0": 0.5, "-1": 1.0, "-2": 2.13}, "formation_energy_with_fermi_level_in_mid_gap_eV": 0.5, "growth_for_these_energies": {"favours_the_defect": "most", "chemical_potentials_from_elements_at_0_K_eV": {"Fe": 0.0, "Zn": -0.35}, "in_equilibrium_with": ["elemental Fe", "elemental Sb", "solid La₂SbO₂ from our own calculations"]}, "unpaired_electrons": {"+1": null, "0": 4, "-1": 3}}, "structure": {"origin_choice": 2, "cell": {"a": 4.228, "c": 9.602}, "sites": [["La", "2c", 0.25, 0.25, 0.3796], ["Zn", "2a", 0.75, 0.25, 0], ["Sb", "2c", 0.25, 0.25, 0.8226], ["O", "2b", 0.75, 0.25, 0.5]], "relaxed_in": "r²SCAN", "starting_structure": "a calculated one from the Materials Project"}, "ground_state": {"method": "r²SCAN", "program": "our DFT code", "energy_above_hull_meV_per_atom": 0, "magnetic_order": "none"}, "notes_on_the_results": {"notes": ["Aligned by the mean electrostatic potential, HSE06's valence-band top lies 0.17 eV below r²SCAN's, and its conduction-band bottom 0.23 eV above r²SCAN's, whose gap is 0.19 eV with the supercell's settings. Spin–orbit coupling is left out, and may narrow that gap by up to a few tenths of an eV. Unless it is said below, a deep level stays put while those edges move, so its depth changes by that edge's shift.", "The formation energies and levels are from single points in our DFT code with r²SCAN, at the same k-point, on the structures that VASP relaxed: the perfect cell's and the defect's at charges of +1, 0, −1, −2, −3 and −4. The elements' energies are our DFT code's too, as the chemical potentials are. The structures, the spins and the orbitals that decide which states count are VASP's. So are r²SCAN's own gap and band edges above. Any other structure's energy is VASP's, plus the two codes' difference at the nearest of those charges.", "At a charge of 0, with four unpaired electrons and 89% of the atoms' spin on one Fe, it has 4 Sb at 2.65 to 2.74 Å and 4 Zn at 2.88 to 2.95 Å, where Zn had 4 Sb at 2.71 Å and 4 Zn at 2.99 Å. At a charge of −1, with three unpaired electrons and 97% of the atoms' spin on one Fe, it has 4 Sb at 2.71 to 2.78 Å and 4 Zn at 2.76 to 2.93 Å, where Zn had 4 Sb at 2.71 Å and 4 Zn at 2.99 Å. At a charge of +1, with five unpaired electrons and 81% of the atoms' spin on one Fe, it has 4 Sb at 2.65 Å and 4 Zn at 2.99 Å, where Zn had 4 Sb at 2.71 Å and 4 Zn at 2.99 Å.", "Where Fe has a partly filled d or f shell, its levels are less sure, since r²SCAN misplaces such a shell. At a charge of +1 a state with three unpaired electrons lay lowest in PBEsol, but had some of its charge in a band. So the one that was kept, with five unpaired electrons, may be an excited state, and that charge more stable than it seems.", "With the Fermi level at the valence-band top, the formation energy is 3.86 eV at a charge of −3 and 5.70 eV at −4. By these runs those charges are never stable, and in a larger cell the defect may not keep them.", "At a charge of −2, where it isn't stable, the last carriers may be the band's own, which only so small a cell holds near the defect. The level (+1/0) lies inside r²SCAN's own valence band, and would leave the gap if it moved with that edge to HSE06's. The level (0/−1) lies inside r²SCAN's own conduction band, and would leave the gap if it moved with that edge to HSE06's. The level (+1/0) lies so near the valence-band top that the charge +1 may not be stable. The level (0/−1) lies so near the conduction-band bottom that the charge −1 may not be stable. An electron that might trap itself beside it wasn't sought. Only the nearest neighbours are listed, so longer bonds may be left out.", "The remaining notes are on the crystal's structure and ground state.", "In r²SCAN, a gap as narrow as this crystal's is often half the real one, or less."]}, "run_times": {"this_property": ["Our DFT code, r²SCAN single point (8 atoms, 64 k-points): 8 s on 4 vCPUs (Intel Xeon).", "Our DFT code, HSE06 single point (8 atoms, 147 k-points): 2.0 min on 16 vCPUs (Intel Xeon).", "Our DFT code, HSE06 single point with band energies, 5 runs (8 atoms, 147 k-points): from 2.5 min (bands at 5 k-points) to 4.9 min (bands at 9 k-points) on 16 vCPUs (Intel Xeon), summing to 19 min.", "Our DFT code, r²SCAN single point with band energies (8 atoms, 147 k-points, bands at 4 k-points): 11 s on 4 vCPUs (Intel Xeon).", "Our DFT code, r²SCAN DFPT permittivity and Born charges with their ground state (8 atoms, 75 k-points): 5.6 min on 4 vCPUs (Intel Xeon).", "Our DFT code, r²SCAN DFPT Γ-point phonons with their ground state (8 atoms, 75 k-points): 6.2 min on 16 vCPUs (Intel Xeon).", "pydefect, finite-size charge corrections, 41 runs: 2 to 3 s each on 4 vCPUs, summing to 91 s.", "Our DFT code, r²SCAN single point, 7 runs (48 atoms, 1 k-point): from 20 s (charged cell) to 4.0 min (spin-polarised, charged cell) on 4 vCPUs (Intel Xeon), summing to 14 min.", "Its runs, timed or not, include those on the perfect crystal, and any on an element, but not those behind its hull of competing phases."]}}